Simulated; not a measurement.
{"formula": "CaSnN2", "space_group": "R-3m", "property": "phonon spectrum", "method": {"name": "harmonic phonons by finite displacements in r²SCAN", "program": "The DFT code for the forces and phonopy 4.13 for the interpolation, with our own scripts for the force constants and sums", "known_error": "In our tests of r²SCAN on insulators without moments, the highest optical frequency at Γ, without any longitudinal shift, was typically 1.3% from the measured one (91 crystals) and the entropy at 298 K 1.2% (62), with nine in ten within about 6 and 4%, but one soft polar mode was 30% too low."}, "notes": ["The force constants are from frozen waves at 8 distinct wavevectors, on a superlattice that is at least 13 Å across.", "The LO–TO splitting is from Born charges and ε∞ found by perturbation theory with r²SCAN.", "The optical frequencies at Γ are without the shift of the longitudinal modes.", "The sums over the modes are given whether or not the crystal survives to each temperature, and leave out anharmonicity and thermal expansion.", "An instability between the calculated wavevectors could be missed, as could a weak one to a uniform strain.", "The Debye temperature is that of a Debye spectrum with the same mean frequency, and can lie far from the usual one, which rests on the sound waves.", "The dispersion's lines are in the reciprocal axes of the conventional cell, and run from Γ up to the wave that doubles the primitive cell. A point with * is interpolated, which is least sure for the lowest branches, and can make a real mode imaginary. At ζ = 0 the longitudinal modes have their shift for that direction.", "Wavevectors q are in the reciprocal axes of the conventional cell.", "The values leave out spin–orbit coupling.", "The remaining notes are on the crystal's structure and ground state.", "The gap in r²SCAN is typically 20 to 30% too narrow, by our tests."], "structure": {"cell": {"a": 3.308, "c": 16.536}, "sites": [["Ca", "3a", 0, 0, 0], ["Sn", "3b", 0, 0, 0.5], ["N", "6c", 0, 0, 0.2393]], "relaxed_in": "r²SCAN", "starting_structure": "a calculated one from the Alexandria database"}, "values": {"has_imaginary_modes": false, "highest_frequency_cm-1": 621, "optical_frequencies_at_gamma_cm-1": [156, 156, 290, 348, 348, 399, 399, 421, 580], "highest_longitudinal_frequency_at_gamma_cm-1": 621, "frequencies_at_zone_boundary_cm-1": {"q = (0, 0, 3/2)": [84, 84, 141, 141, 163, 290, 363, 363, 384, 384, 601, 610], "q = (0, 1/2, 1)": [141, 141, 180, 195, 263, 345, 389, 395, 420, 438, 534, 574], "q = (1/2, 0, 1/2)": [143, 158, 188, 211, 255, 318, 385, 412, 442, 467, 544, 549]}, "dispersion_cm-1": {"(ζ, 0, 0)": {"ζ = 0": [0, 0, 0, 156, 156, 290, 348, 399, 399, 421, 580, 616], "ζ = 3/8*": [132, 137, 186, 229, 233, 300, 382, 391, 437, 494, 522, 576], "ζ = 3/4": [117, 127, 165, 171, 245, 271, 376, 377, 419, 468, 567, 578], "ζ = 9/8*": [84, 104, 140, 153, 184, 283, 359, 381, 402, 412, 583, 607], "ζ = 3/2": [141, 141, 180, 195, 263, 345, 389, 395, 420, 438, 534, 574]}, "(ζ, ζ, 0)": {"ζ = 0": [0, 0, 0, 156, 156, 290, 348, 399, 399, 421, 580, 616], "ζ = 1/6*": [107, 137, 190, 190, 251, 252, 378, 391, 439, 495, 531, 587], "ζ = 1/4": [139, 175, 217, 218, 233, 293, 386, 426, 465, 492, 516, 564], "ζ = 1/3*": [149, 179, 202, 228, 279, 282, 401, 414, 443, 517, 526, 553], "ζ = 1/2": [141, 141, 180, 195, 263, 345, 389, 395, 420, 438, 534, 574]}, "(0, 0, ζ)": {"ζ = 0": [0, 0, 0, 156, 156, 344, 348, 348, 399, 399, 580, 621], "ζ = 3/8*": [31, 31, 55, 154, 154, 338, 349, 349, 398, 398, 583, 620], "ζ = 3/4*": [59, 59, 106, 148, 148, 321, 352, 352, 394, 394, 590, 617], "ζ = 9/8*": [78, 78, 143, 143, 146, 301, 359, 359, 388, 388, 597, 613], "ζ = 3/2": [84, 84, 141, 141, 163, 290, 363, 363, 384, 384, 601, 610]}}, "density_of_states": {"bin_width_cm-1": 40, "percent_of_modes": [0, 1, 4, 13, 12, 7, 8, 5, 1, 13, 10, 7, 3, 8, 7, 1]}, "mean_frequency_cm-1": 331, "mean_frequency_by_element_cm-1": {"Ca": 235, "Sn": 176, "N": 457}, "debye_temperature_of_the_mean_frequency_K": 635, "widest_gap_cm-1": 0, "zero_point_energy_meV_per_atom": 61.6, "vibrational_free_energy_meV_per_atom": {"50 K": 61, "100 K": 60, "200 K": 52, "298 K": 36, "600 K": -50, "1000 K": -221}, "vibrational_entropy_J_per_K_mol_atoms": {"50 K": 0.8, "100 K": 4.0, "200 K": 12.1, "298 K": 19.3, "600 K": 34.6, "1000 K": 46.9}, "isochoric_heat_capacity_J_per_K_mol_atoms": {"50 K": 2.2, "100 K": 7.7, "200 K": 15.8, "298 K": 19.8, "600 K": 23.5, "1000 K": 24.4}, "isochoric_specific_heat_at_298_K_J_per_g_K": 0.424, "mean_on_site_force_constant_N_per_m": {"Ca": 142, "Sn": 260, "N": 179}, "rms_displacement_along_one_axis_at_298_K_Å": {"Ca": 0.069, "Sn": 0.056, "N": 0.067}, "rms_displacement_along_one_axis_at_0_K_Å": {"Ca": 0.044, "Sn": 0.031, "N": 0.053}, "rms_displacement_by_axis_at_298_K_Å": {"Ca": {"c": 0.071, "perpendicular to c": 0.068}, "Sn": {"c": 0.059, "perpendicular to c": 0.055}, "N": {"c": 0.067, "perpendicular to c": 0.066}}}, "ground_state": {"method": "r²SCAN", "program": "dft", "energy_above_hull_meV_per_atom": 0, "magnetic_order": "none"}, "notes_on_the_results": {"notes": ["The zone's boundary is listed only where a wave doubles the cell. The softest mode there has 93% of its kinetic energy on Sn, and moves the atoms mostly perpendicular to c. Sn moves furthest.", "The spectrum has no gap wider than 6 cm⁻¹."]}, "run_times": {"this_property": ["r²SCAN single point, 19 runs: from 5 s (4 atoms, 512 k-points) to 23 s (8 atoms, 256 k-points) on 4 vCPUs (AMD EPYC), summing to 5.6 min.", "r²SCAN single point, 15 runs (16 atoms, 128 k-points): 9 to 13 s each on 16 vCPUs (AMD EPYC), summing to 2.8 min.", "r²SCAN DFPT permittivity and Born charges with their ground state (4 atoms, 256 k-points, further k-points of its own for the field's response): 21 s on 4 vCPUs (AMD EPYC).", "phonopy, phonon spectrum and thermal properties from given force constants (4 atoms): 2 s on 4 vCPUs (Intel Xeon).", "phonopy, phonon density of states from given force constants (4 atoms): 2 s on 4 vCPUs (Intel Xeon).", "phonopy, phonon dispersion from given force constants (4 atoms): 1 s on 4 vCPUs (Intel Xeon).", "Together these used 69 vCPU-minutes."]}}